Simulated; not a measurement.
{"step": "HCO* → CO* + H*", "face": "CoSi₂(110)", "about": "Part of a network of reactions for the thermal atomic layer deposition of CoSi2 on itself. The slab was cut from the crystal at rev-vdW-DF2's lattice (a = 5.349 Å), and is 7.6 Å thick, with its lowest 60% of atoms held and Co and Si outermost. In rev-vdW-DF2 its surface energy is 16% above that of the lowest face that was tried, (111), at chemical potentials midway between those of the film's equilibria with its two neighbouring solids. In rev-vdW-DF2's tests of this slab with Cl, CO and an adatom, a finer k-mesh than the energies' moved an energy of adsorption by up to 0.03 eV (1.8%), a wider cell (where the site was the same) by 0.02 eV (1.3%), and more held layers by 0.03 eV (1.8%), where the percentages are of those energies' mean size.", "method": "Plane-wave PAW DFT in our DFT code. rev-vdW-DF2 made the structures and vibrations, from starts that learned potentials proposed, and r²SCAN+rVV10, optB88-vdW and RPBE are single points on those structures. optB88-vdW is close kin to rev-vdW-DF2, so their agreement shows little, and RPBE has no dispersion, so it binds large fragments too weakly. A star marks what is adsorbed. Each fragment is alone in its cell on a clean face, where a film that grows is crowded and rough. Energies are electronic, with no zero-point energy unless they say so. The slab is Co30Si60, with its lowest 54 atoms held, in a cell of 1.21 nm² by 25 Å, with a dipole correction. Its k-mesh is 2×2 shifted for structures and 3×3 shifted for energies, which are extrapolated from a Gaussian smearing of 0.2 eV. Each energy had a search for lower electronic states. rev-vdW-DF2's also tested for a magnet, and the other methods have spin only where it found one. Wavenumbers are with the slab held still, so by the reduced mass the stretch of a bond to one of its atoms is too low, by up to about half where that atom is much the lighter. Reactants and products are each at their lowest found, and apart, from runs that aren't among those timed here. Atoms count as bonded within 1.22 times the sum of their covalent radii plus 0.1 Å, and hollows of different stacking aren't told apart.", "search": "The learned potential PET-MAD began 18 scans and 40 guesses with the bonds half made, and refined the lowest, which it also tried at 24 other places. Another learned potential climbed from 32 copies of the lowest tops. DFT tried 3 of the lowest paths, and a lower one may exist. Moves between sites and conformers are taken to be faster than the step. One calculator jumped between all these structures, which is the likely cause of any warning on its trajectory's energy.", "known_errors": ["Against 15 barriers of small molecules on Ru, Rh, Ir and NiAl, derived from measurements (three are those of functionals that match molecular beams, one of them RPBE), the mean absolute error was 0.41 eV (46% of the mean size) in rev-vdW-DF2, 0.50 (55%) in r²SCAN+rVV10, 0.35 (39%) in optB88-vdW and 0.16 (18%) in RPBE. On average rev-vdW-DF2 put the 7 from the gas 0.56 eV (77%) too low, the 5 splittings on the surface 0.29 eV (31%) too low and the 3 recombinations 0.28 eV (22%) too high. In rev-vdW-DF2, 29 differences between them of over 0.2 eV (0.87 on average) were 58% off, and 86% had the right sign. So rev-vdW-DF2 missed our pass mark (0.2 eV and 25%, with differences under 50% off and 85% right in sign). RPBE met it. Trends between faces are barely tested. No measured case had a halogen, a precursor or a large ligand, or was on Mo or a silicide.", "A random 162 steps were searched again on PET-MAD alone, about three times as hard and from another seed. In rev-vdW-DF2 its top was over 0.1 eV lower (about 14% of a typical barrier) in 24, and that much higher in 11. Only 10 of the lower ones were converged saddles that lead to the products, and those were at most 0.5 eV lower.", "As a test of the program alone, VASP made r²SCAN+rVV10 single points on the same structures for 1099 steps of smaller fragments without spin. Its barriers differed from our DFT code's by a mean 0.004 eV (0.6% of their mean size), and by at most 0.03."], "outcome": "The top is a saddle that was converged on DFT's forces, with a negative curvature along its mode. DFT relaxations from its two sides gave the structures before and after it. Those could stop at 0.05 eV/Å, so either may be a shelf and no true minimum. The saddle's mode hardly changes the reacting C–H distance, so it's mainly another motion, such as a turn, a slide or an approach to the slab.", "top_above_the_reactants_eV": {"rev-vdW-DF2": 0.72, "r²SCAN+rVV10": 0.77, "optB88-vdW": 0.79, "RPBE": 0.61, "range": "0.18 eV, 25% of their mean size (0.07 eV without RPBE)"}, "reaction_energy_eV": {"rev-vdW-DF2": -0.49, "r²SCAN+rVV10": -0.57, "optB88-vdW": -0.44, "RPBE": -0.67, "range": "0.23 eV, 42% of their mean size (0.13 eV without RPBE)", "signs": "agree"}, "rates": {"about": "By transition-state theory, at kT/h over the highest in free energy of the top and the two sides, with no tunnelling, diffusion or count of equivalent paths. Where two fragments meet, a constant is per site, and is to be multiplied by both coverages. The adsorbate's atoms vibrate harmonically on a rigid slab, with imaginary modes and those under 50 cm⁻¹ raised to that, which understates the entropy of what is loosely bound.", "°C": [200, 300, 400], "forward": {"rev-vdW-DF2_zero_point_change_to_the_top_eV": -0.07, "rev-vdW-DF2_prefactor_over_the_top_at_300_°C_per_s": "2.9e+13", "log10_rate_constant_per_s": {"rev-vdW-DF2": [6.4, 7.7, 8.6], "r²SCAN+rVV10": [6.0, 7.3, 8.3], "optB88-vdW": [5.7, 7.2, 8.2], "RPBE": [7.6, 8.7, 9.4], "range": [1.9, 1.5, 1.2], "range_without_RPBE": [0.7, 0.5, 0.4]}}, "backward": {"rev-vdW-DF2_zero_point_change_to_the_top_eV": 0.03, "rev-vdW-DF2_prefactor_over_the_top_at_300_°C_per_s": "3.5e+12", "log10_rate_constant_per_s": {"rev-vdW-DF2": [-0.7, 1.6, 3.3], "r²SCAN+rVV10": [-2.1, 0.5, 2.3], "optB88-vdW": [-0.9, 1.4, 3.1], "RPBE": [-1.5, 1.0, 2.7], "range": [1.4, 1.1, 1.0], "range_without_RPBE": [1.4, 1.1, 1.0]}}}, "in_rev-vdW-DF2": {"apart": {"HCO*": "C to 1 Si; O to 1 Si", "CO*": "C to 1 Co", "H*": "H to 1 Co and 1 Si"}, "along_the_path": {"before": {"eV_against_the_top_on_the_structures_mesh": -0.65, "parting_C1–H2_Å": 1.1, "bonded": "C to 1 Co and 1 Si; O to 1 Si"}, "top": {"eV_against_the_top_on_the_structures_mesh": 0.0, "parting_C1–H2_Å": 1.13, "bonded": "C to 1 Co"}, "after": {"eV_against_the_top_on_the_structures_mesh": -0.98, "parting_C1–H2_Å": 2.34, "bonded": "C to 1 Co; H to 1 Co and 1 Si"}}, "at_the_top": {"bonds_to_the_slab_Å": {"C1–Co(s)": [1.86]}, "own_bonds_Å": {"C1–H2": 1.13, "C1–O3": 1.22}, "bader_charge_e": -0.37, "bader_charges_e": {"C1": 0.65, "H2": 0.07, "O3": -1.09}, "work_function_eV": {"clean": 5.09, "with_it": 5.08}, "d_band_centre_of_the_bonded_atoms_when_clean_eV": -1.17, "largest_move_of_a_slab_atom_Å": 0.2, "wavenumbers_cm-1": "129i 65 143 300 344 711 1114 1564 2618", "structure_Å": "C1 0.00 0.00 1.68; H2 0.83 -0.16 2.43; O3 -1.15 0.15 2.06; Co(s) 1.06 0.04 0.14"}}, "run_times": ["a search for a fragment's poses with the learned potential PET-MAD (93 atoms): 383 s on 16 vCPUs (AMD EPYC).", "a search for a step's saddles with the learned potential PET-MAD (93 atoms): 1,827 s on 16 vCPUs (AMD EPYC).", "rev-vdW-DF2 search for a saddle and its ends in our DFT code, with the learned potential PET-MAD choosing the steps, 2 runs (93 atoms): 480 to 861 s each on 16 vCPUs (AMD EPYC).", "rev-vdW-DF2 relaxation of a slab in our DFT code (90 atoms): 25 s on 16 vCPUs (AMD EPYC).", "rev-vdW-DF2 single point on a slab in our DFT code, with a search for lower electronic states, 3 runs (90 to 93 atoms): 59 to 785 s each on 16 vCPUs (AMD EPYC, Intel Xeon).", "r²SCAN+rVV10 single point on a slab in our DFT code, with a search for lower electronic states, 2 runs (90 to 93 atoms): 132 to 180 s each on 16 vCPUs (AMD EPYC, Intel Xeon).", "optB88-vdW single point on a slab in our DFT code, with a search for lower electronic states, 2 runs (90 to 93 atoms): 88 to 154 s each on 16 vCPUs (Intel Xeon).", "RPBE single point on a slab in our DFT code, with a search for lower electronic states, 2 runs (90 to 93 atoms): 38 to 48 s each on 16 vCPUs (AMD EPYC).", "searches for saddles and their ends with a learned potential, and not DFT (93 atoms): 28 s on one shared H100.", "rev-vdW-DF2 force constants of an adsorbate by finite differences in our DFT code (93 atoms): 289 s on 16 vCPUs (AMD EPYC)."]}